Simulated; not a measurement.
{"material": "amorphous Si₀.₈Sc₀.₂O₁.₆₃N₀.₁₈ on monolayer WSe₂", "family": "amorphous insulators on monolayer channels", "design": {"channel": "WSe2", "host": "Si", "guest": "Sc", "share": 0.2, "nitrogen": 0.1}, "what": "one periodic stack of amorphous Si₀.₈Sc₀.₂O₁.₆₃N₀.₁₈ and monolayer WSe₂, with two interfaces", "formula": "Sc10W12H8N10O84Se24Si40", "method": "A stack is periodic, with one perfect trigonal prismatic sheet of 12 formula units between the two faces of a film of the insulator. The film was melted and quenched alone by the learned potential PET-MAD, with every mass set to 25 u, and four hydrogens on each face, which extra anions balance (two H₂O in an oxide). Restraints kept it within 21 Å, the anions apart, and each hydrogen on an anion near its face. That potential, with D3's dispersion, laid the sheet on the film and set the stack's height. Then r²SCAN+rVV10 relaxed its atoms for up to about eight steps at Γ, and r²SCAN at one other k-point lined up the sheet and the film's middle by the potentials at their atoms. The insulator's edges are medians over 6 cells of the glass alone, which PET-MAD quenched and r²SCAN relaxed. They are from PBE0 with 1/ε∞ of exact exchange, in one snapshot of PET-MAD's zero-point and 300 K vibrations. The sheet is cut from the 2H crystal, as r²SCAN+rVV10 relaxes that. Its edges are the free sheet's in HSE06, each moved as spin–orbit coupling moves r²SCAN's. The code is our DFT code, but for the crystal, the spin–orbit shifts and the glass's ε∞, which are VASP's.", "check_against_measurements": {"summary": "This method failed its check, against 20 barriers for holes by photoemission on MoS₂ and WS₂ of one or more layers. A change of insulator was 1.31 eV off (root mean square), where 0.5 was allowed and predicting no change gives 1.28. The values were 1.0 eV off, and the worst, one each of TiO₂ and ZnO, 2.5 eV. Three changes of channel on silica were 0.95 eV off, against 0.57. Six conduction edges by internal photoemission were from 0.4 eV too low to 1.4 eV too high. These figures are from before hydrogen was tethered to the anions in the melt. The channel's gap, which the barrier for electrons subtracts, is unchecked, as are the density, the permittivity and the bonds.", "properties": {}}, "caveats": ["The barriers rest on the dipoles of the film's faces, which the potential and the assumed amount of hydrogen set, and the standard errors leave that out. The potential feels no long-range field, and nothing keeps a film unpolarised. So a stack's barriers are for the film's middle, between faces whose own can differ by 2 eV. An insulator that is grown on a sheet may meet it quite differently, and its screening of the sheet's gap isn't included.", "A stack has a gap if r²SCAN gives it over 0.3 eV at its one k-point. The others are averaged in, and the mean is unsound if they are the majority.", "By our own rule, a cell is partly crystallised if its cations' strongest Bragg peak is over half a perfect crystal's. Glassy ones have 0.15 to 0.4 of it, and some lie between.", "The hybrid's gaps of these glasses can miss those of real films by about 2 eV either way. Silica's is 9.9 eV against a measured 8.9 (Afanas'ev and Stesmans, 2000).", "The quick quench leaves defects in some films, such as molecules of water, or silicon with under four anions."], "against_photoemission": "This very pair wasn't compared. In the check's SiO₂ on multilayer WSe₂, the insulator's conduction edge over the channel's valence edge is 0.41 eV below one group's measured value. Nitrogen moves the valence edge, and this design may miss by another amount.", "this_stack": {"electron_barrier_ev": 2.712, "hole_barrier_ev": 2.947, "r2scan_gap_at_one_k_point_ev": 2.11}, "mean_of_all_stacks": {"electron_barrier_ev": 1.997, "hole_barrier_ev": 3.656, "percent_with_a_gap": 100.0}, "partly_crystallised": false, "strongest_bragg_peak_of_the_cations": 0.184, "closest_pair_across_without_hydrogen": {"atoms": "Se–O", "angstrom": 2.95}, "hydrogens_on_no_anion": 0, "quench_ps": 14.1, "structure_from_learned_potential": {"lattice_angstrom": [[11.424, 0.0, 0.0], [-5.712, 9.894, 0.0], [0.0, 0.0, 28.273]], "sites_fractional": [["W", 0.1463, 0.6553, 0.0574], ["Se", 0.8135, 0.3218, 0.9986], ["Se", 0.8133, 0.3231, 0.1168], ["W", 0.3127, 0.9883, 0.0579], ["Se", 0.9798, 0.6553, 0.9983], ["Se", 0.9779, 0.6545, 0.115], ["W", 0.1465, 0.1556, 0.0579], ["Se", 0.8124, 0.822, 0.9987], ["Se", 0.8137, 0.8225, 0.1166], ["W", 0.3132, 0.4901, 0.0585], ["Se", 0.9802, 0.1556, 0.9991], ["Se", 0.9787, 0.1556, 0.1158], ["W", 0.4803, 0.8227, 0.058], ["Se", 0.1475, 0.489, 0.9988], ["Se", 0.1456, 0.4898, 0.1168], ["W", 0.4802, 0.3237, 0.0583], ["Se", 0.1467, 0.9894, 0.999], ["Se", 0.1457, 0.9877, 0.1162], ["W", 0.6465, 0.6561, 0.058], ["Se", 0.3131, 0.3236, 0.9999], ["Se", 0.3126, 0.3219, 0.117], ["W", 0.8121, 0.9881, 0.0577], ["Se", 0.4798, 0.6558, 0.9993], ["Se", 0.4805, 0.6566, 0.1171], ["W", 0.6479, 0.156, 0.058], ["Se", 0.3137, 0.8224, 0.9989], ["Se", 0.3123, 0.8221, 0.1165], ["W", 0.8122, 0.488, 0.0571], ["Se", 0.4805, 0.1562, 1.0], ["Se", 0.4798, 0.1556, 0.1166], ["W", 0.9789, 0.8219, 0.0572], ["Se", 0.6454, 0.489, 0.9989], ["Se", 0.6475, 0.4896, 0.1168], ["W", 0.9798, 0.3232, 0.0577], ["Se", 0.6466, 0.9891, 0.999], ["Se", 0.6467, 0.9893, 0.117], ["O", 0.0567, 0.9277, 0.5966], ["Si", 0.9139, 0.9438, 0.5945], ["Si", 0.1793, 0.0137, 0.7742], ["Si", 0.7174, 0.4777, 0.2864], ["O", 0.4347, 0.0696, 0.4166], ["O", 0.1111, 0.2391, 0.3942], ["O", 0.019, 0.1078, 0.6105], ["O", 0.4856, 0.3626, 0.5407], ["Sc", 0.6096, 0.1535, 0.3026], ["O", 0.2468, 0.1638, 0.562], ["Sc", 0.7707, 0.5455, 0.7208], ["Si", 0.1408, 0.3341, 0.8145], ["O", 0.6978, 0.5568, 0.6615], ["O", 0.4305, 0.0389, 0.8621], ["Si", 0.5319, 0.5381, 0.3338], ["O", 0.2462, 0.1306, 0.6526], ["O", 0.2369, 0.6637, 0.3204], ["O", 0.9807, 0.564, 0.7651], ["O", 0.5926, 0.8621, 0.5158], ["O", 0.3909, 0.0939, 0.3265], ["O", 0.4359, 0.8266, 0.6937], ["N", 0.5826, 0.9174, 0.301], ["Si", 0.3619, 0.1328, 0.8548], ["Si", 0.7754, 0.711, 0.4068], ["O", 0.3064, 0.5545, 0.5641], ["Si", 0.0067, 0.1484, 0.7628], ["Si", 0.4996, 0.9274, 0.5361], ["Si", 0.9979, 0.7327, 0.2533], ["Si", 0.9452, 0.5451, 0.5691], ["O", 0.9201, 0.6377, 0.6065], ["N", 0.3233, 0.12, 0.7415], ["O", 0.623, 0.2751, 0.4759], ["O", 0.5301, 0.727, 0.6271], ["O", 0.9843, 0.7944, 0.487], ["O", 0.2765, 0.9236, 0.6722], ["Si", 0.9965, 0.0043, 0.2571], ["Si", 0.7526, 0.0721, 0.6961], ["Sc", 0.5997, 0.817, 0.3622], ["Si", 0.6251, 0.2321, 0.7022], ["O", 0.8155, 0.8008, 0.6246], ["N", 0.7522, 0.7873, 0.4573], ["O", 0.2444, 0.8498, 0.3746], ["O", 0.9429, 0.7146, 0.7076], ["O", 0.1931, 0.4109, 0.3199], ["O", 0.4229, 0.4038, 0.7532], ["Si", 0.337, 0.2634, 0.5199], ["O", 0.2791, 0.5946, 0.478], ["O", 0.9794, 0.8598, 0.2403], ["Si", 0.3334, 0.5476, 0.8405], ["N", 0.638, 0.6529, 0.3726], ["O", 0.0931, 0.1214, 0.2193], ["O", 0.1803, 0.6975, 0.7167], ["O", 0.6738, 0.5973, 0.7665], ["O", 0.871, 0.8996, 0.538], ["O", 0.0949, 0.7812, 0.2991], ["N", 0.7922, 0.1651, 0.6444], ["Sc", 0.097, 0.4951, 0.7386], ["O", 0.9123, 0.826, 0.3812], ["Sc", 0.8131, 0.3005, 0.4904], ["O", 0.5942, 0.3155, 0.743], ["O", 0.8463, 0.1783, 0.4392], ["O", 0.2829, 0.5729, 0.244], ["O", 0.4564, 0.2604, 0.8207], ["O", 0.9431, 0.2923, 0.3523], ["O", 0.072, 0.6329, 0.4565], ["O", 0.0282, 0.3896, 0.4844], ["O", 0.1872, 0.4999, 0.8088], ["Si", 0.5889, 0.7583, 0.4705], ["Sc", 0.6392, 0.7554, 0.5717], ["O", 0.7708, 0.9639, 0.5953], ["O", 0.7638, 0.3611, 0.6816], ["O", 0.6764, 0.1654, 0.3665], ["O", 0.7724, 0.1577, 0.2766], ["Sc", 0.2851, 0.1981, 0.33], ["O", 0.6955, 0.6096, 0.5695], ["Sc", 0.0625, 0.2311, 0.4658], ["O", 0.8981, 0.4055, 0.599], ["O", 0.8024, 0.9896, 0.348], ["O", 0.4811, 0.0216, 0.4996], ["O", 0.007, 0.401, 0.6831], ["O", 0.8451, 0.3856, 0.4132], ["Si", 0.1292, 0.5288, 0.4564], ["O", 0.6118, 0.5354, 0.2858], ["Si", 0.7428, 0.0886, 0.5888], ["Si", 0.7572, 0.0175, 0.2943], ["O", 0.1036, 0.6092, 0.5566], ["O", 0.9985, 0.1904, 0.8197], ["Si", 0.2555, 0.6612, 0.5748], ["O", 0.8046, 0.1829, 0.5434], ["O", 0.3543, 0.8058, 0.5512], ["O", 0.3547, 0.1667, 0.4815], ["N", 0.8567, 0.5161, 0.5174], ["O", 0.6477, 0.3248, 0.2692], ["O", 0.4221, 0.3828, 0.3458], ["O", 0.0099, 0.605, 0.3648], ["O", 0.3374, 0.1873, 0.9045], ["Si", 0.8756, 0.3374, 0.6498], ["N", 0.2592, 0.3471, 0.4983], ["Si", 0.0537, 0.7154, 0.7407], ["Si", 0.3425, 0.5182, 0.51], ["N", 0.2649, 0.379, 0.854], ["O", 0.1332, 0.3086, 0.755], ["Si", 0.4445, 0.2768, 0.7642], ["Si", 0.2904, 0.7902, 0.6746], ["Si", 0.5243, 0.5695, 0.7602], ["Si", 0.8576, 0.5161, 0.3854], ["Si", 0.3199, 0.0136, 0.3767], ["Si", 0.82, 0.2388, 0.3909], ["N", 0.8188, 0.5948, 0.4291], ["N", 0.5169, 0.6079, 0.5013], ["Si", 0.3339, 0.0829, 0.6821], ["Si", 0.7862, 0.6464, 0.618], ["O", 0.8832, 0.1187, 0.7304], ["O", 0.657, 0.1205, 0.7244], ["O", 0.4636, 0.6102, 0.807], ["O", 0.2147, 0.0541, 0.8295], ["Si", 0.2894, 0.566, 0.3015], ["Si", 0.1522, 0.0876, 0.6054], ["O", 0.4941, 0.1654, 0.6684], ["Sc", 0.6408, 0.4952, 0.5099], ["O", 0.843, 0.9762, 0.2578], ["Si", 0.9387, 0.6381, 0.4745], ["O", 0.5288, 0.7973, 0.426], ["O", 0.1462, 0.4851, 0.4028], ["Si", 0.9073, 0.883, 0.4844], ["O", 0.5772, 0.0098, 0.5837], ["Si", 0.4773, 0.1392, 0.4685], ["O", 0.7545, 0.4751, 0.3423], ["O", 0.2481, 0.6893, 0.6311], ["Si", 0.5424, 0.775, 0.6804], ["O", 0.2103, 0.0657, 0.3833], ["O", 0.0551, 0.039, 0.7596], ["Sc", 0.9961, 0.0178, 0.3768], ["Si", 0.0993, 0.3589, 0.3672], ["O", 0.5065, 0.6516, 0.7171], ["O", 0.6853, 0.9114, 0.6927], ["O", 0.8567, 0.5917, 0.2601], ["Si", 0.1454, 0.724, 0.3415], ["O", 0.0852, 0.7152, 0.2108], ["O", 0.4435, 0.6176, 0.32], ["O", 0.0783, 0.0669, 0.3068], ["O", 0.9964, 0.0284, 0.4579], ["O", 0.1338, 0.8557, 0.7702], ["O", 0.346, 0.6438, 0.8839], ["H", 0.1258, 0.661, 0.2179], ["H", 0.0515, 0.1275, 0.1904], ["H", 0.3103, 0.5211, 0.225], ["H", 0.5266, 0.8626, 0.2729], ["H", 0.514, 0.069, 0.8453], ["H", 0.2955, 0.3267, 0.8745], ["H", 0.4129, 0.7382, 0.883], ["H", 0.3947, 0.1932, 0.9307]]}, "structure_after_r2scan": {"lattice_angstrom": [[11.424, 0.0, 0.0], [-5.712, 9.894, 0.0], [0.0, 0.0, 28.273]], "sites_fractional": [["W", 0.1167, 0.6627, 0.062], ["Se", 0.7838, 0.3286, 0.0028], ["Se", 0.7838, 0.33, 0.1215], ["W", 0.2826, 0.9943, 0.062], ["Se", 0.9497, 0.6619, 0.0026], ["Se", 0.9478, 0.6619, 0.12], ["W", 0.1175, 0.162, 0.0623], ["Se", 0.7826, 0.829, 0.0028], ["Se", 0.7844, 0.8292, 0.1213], ["W", 0.2828, 0.4955, 0.0625], ["Se", 0.9505, 0.1625, 0.0034], ["Se", 0.9499, 0.1627, 0.1208], ["W", 0.4501, 0.8298, 0.0622], ["Se", 0.1171, 0.4959, 0.0031], ["Se", 0.1163, 0.4966, 0.1215], ["W", 0.4499, 0.3303, 0.0626], ["Se", 0.1173, 0.9963, 0.0026], ["Se", 0.1165, 0.994, 0.1209], ["W", 0.6174, 0.6625, 0.0622], ["Se", 0.283, 0.3298, 0.0035], ["Se", 0.283, 0.329, 0.1219], ["W", 0.7828, 0.995, 0.0622], ["Se", 0.45, 0.6622, 0.0035], ["Se", 0.4505, 0.6627, 0.1213], ["W", 0.6185, 0.1626, 0.0624], ["Se", 0.2835, 0.8288, 0.0027], ["Se", 0.2831, 0.8287, 0.1212], ["W", 0.782, 0.4947, 0.0616], ["Se", 0.451, 0.1628, 0.0042], ["Se", 0.45, 0.162, 0.1211], ["W", 0.9499, 0.8294, 0.0614], ["Se", 0.6155, 0.4955, 0.0029], ["Se", 0.6174, 0.496, 0.1215], ["W", 0.9502, 0.3301, 0.0622], ["Se", 0.617, 0.9957, 0.0031], ["Se", 0.617, 0.9957, 0.1216], ["O", 0.067, 0.928, 0.5941], ["Si", 0.9204, 0.939, 0.5941], ["Si", 0.1899, 0.0099, 0.7732], ["Si", 0.722, 0.4778, 0.2856], ["O", 0.438, 0.0748, 0.4166], ["O", 0.1188, 0.2359, 0.3887], ["O", 0.0196, 0.0977, 0.6154], ["O", 0.4894, 0.3632, 0.5409], ["Sc", 0.6127, 0.1524, 0.3008], ["O", 0.2437, 0.1761, 0.5636], ["Sc", 0.7838, 0.5422, 0.7191], ["Si", 0.1534, 0.332, 0.8107], ["O", 0.7084, 0.5503, 0.6596], ["O", 0.4283, 0.0404, 0.8709], ["Si", 0.5351, 0.5357, 0.3339], ["O", 0.2554, 0.1269, 0.6524], ["O", 0.2423, 0.6647, 0.3207], ["O", 0.9908, 0.5608, 0.7612], ["O", 0.6001, 0.8573, 0.515], ["O", 0.3924, 0.095, 0.3264], ["O", 0.4446, 0.8186, 0.693], ["N", 0.5854, 0.9095, 0.2992], ["Si", 0.3631, 0.1334, 0.8569], ["Si", 0.781, 0.7083, 0.4059], ["O", 0.3199, 0.5568, 0.5609], ["Si", 0.0186, 0.1452, 0.7594], ["Si", 0.5082, 0.9249, 0.5338], ["Si", 0.004, 0.7319, 0.2525], ["Si", 0.9529, 0.5404, 0.5674], ["O", 0.9301, 0.6348, 0.6047], ["N", 0.3351, 0.1163, 0.7413], ["O", 0.6262, 0.2807, 0.4756], ["O", 0.5387, 0.7213, 0.6258], ["O", 0.9909, 0.7926, 0.4852], ["O", 0.2913, 0.9238, 0.6709], ["Si", 0.9991, 0.0015, 0.2551], ["Si", 0.7613, 0.0666, 0.694], ["Sc", 0.6057, 0.8153, 0.3615], ["Si", 0.636, 0.2283, 0.7024], ["O", 0.8238, 0.7952, 0.6234], ["N", 0.7616, 0.79, 0.4554], ["O", 0.2495, 0.8505, 0.3748], ["O", 0.9532, 0.7148, 0.7053], ["O", 0.1962, 0.4134, 0.3166], ["O", 0.435, 0.3985, 0.7524], ["Si", 0.3406, 0.2625, 0.5205], ["O", 0.2855, 0.5918, 0.4753], ["O", 0.9903, 0.8612, 0.2379], ["Si", 0.3437, 0.547, 0.8375], ["N", 0.641, 0.6497, 0.3731], ["O", 0.0871, 0.1169, 0.2155], ["O", 0.1884, 0.6947, 0.7126], ["O", 0.6857, 0.5917, 0.765], ["O", 0.8804, 0.899, 0.537], ["O", 0.0995, 0.7815, 0.2989], ["N", 0.7981, 0.1598, 0.6424], ["Sc", 0.1084, 0.4932, 0.7346], ["O", 0.9171, 0.8204, 0.3792], ["Sc", 0.8182, 0.2957, 0.4883], ["O", 0.6061, 0.3089, 0.7444], ["O", 0.8538, 0.1769, 0.4365], ["O", 0.2966, 0.5833, 0.2431], ["O", 0.4623, 0.2555, 0.8216], ["O", 0.9463, 0.29, 0.3496], ["O", 0.0781, 0.6297, 0.4554], ["O", 0.0337, 0.3857, 0.4837], ["O", 0.1992, 0.4977, 0.8039], ["Si", 0.5976, 0.7568, 0.4685], ["Sc", 0.6461, 0.7496, 0.5696], ["O", 0.7753, 0.957, 0.5939], ["O", 0.7751, 0.3566, 0.6817], ["O", 0.6791, 0.1618, 0.365], ["O", 0.775, 0.1528, 0.276], ["Sc", 0.2834, 0.1979, 0.3312], ["O", 0.7046, 0.6056, 0.5673], ["Sc", 0.0736, 0.232, 0.4616], ["O", 0.9023, 0.4001, 0.5972], ["O", 0.8059, 0.9866, 0.3468], ["O", 0.502, 0.0263, 0.4972], ["O", 0.0173, 0.396, 0.6799], ["O", 0.8484, 0.3815, 0.4117], ["Si", 0.1339, 0.5244, 0.4552], ["O", 0.6145, 0.5332, 0.2859], ["Si", 0.7477, 0.0819, 0.5871], ["Si", 0.7586, 0.0115, 0.2928], ["O", 0.1111, 0.6027, 0.5551], ["O", 0.0106, 0.1892, 0.816], ["Si", 0.2657, 0.6612, 0.5713], ["O", 0.8077, 0.1766, 0.5415], ["O", 0.3586, 0.8055, 0.5462], ["O", 0.3563, 0.1551, 0.4868], ["N", 0.8646, 0.5125, 0.5159], ["O", 0.6542, 0.3252, 0.2679], ["O", 0.4242, 0.3814, 0.3462], ["O", 0.0154, 0.6033, 0.3645], ["O", 0.3297, 0.1953, 0.903], ["Si", 0.8829, 0.332, 0.6478], ["N", 0.2688, 0.3467, 0.4942], ["Si", 0.0644, 0.7138, 0.7378], ["Si", 0.352, 0.5171, 0.5067], ["N", 0.2741, 0.379, 0.8514], ["O", 0.1462, 0.3047, 0.7513], ["Si", 0.456, 0.2717, 0.7648], ["Si", 0.3031, 0.7894, 0.6722], ["Si", 0.5362, 0.5642, 0.7587], ["Si", 0.8624, 0.5137, 0.3844], ["Si", 0.3233, 0.0145, 0.3765], ["Si", 0.824, 0.2357, 0.3885], ["N", 0.8231, 0.591, 0.4287], ["N", 0.5259, 0.6045, 0.4979], ["Si", 0.346, 0.0823, 0.6816], ["Si", 0.7945, 0.6411, 0.6158], ["O", 0.8938, 0.1151, 0.7277], ["O", 0.6665, 0.1143, 0.7232], ["O", 0.4762, 0.6068, 0.805], ["O", 0.2212, 0.0487, 0.8286], ["Si", 0.2971, 0.5704, 0.3004], ["Si", 0.1568, 0.0867, 0.6066], ["O", 0.5061, 0.1672, 0.668], ["Sc", 0.6455, 0.4866, 0.5075], ["O", 0.8446, 0.97, 0.2567], ["Si", 0.9451, 0.636, 0.4733], ["O", 0.5358, 0.799, 0.4255], ["O", 0.1477, 0.4761, 0.4019], ["Si", 0.9158, 0.8834, 0.4832], ["O", 0.5813, 0.0023, 0.5828], ["Si", 0.483, 0.1397, 0.4689], ["O", 0.7593, 0.4738, 0.3415], ["O", 0.2629, 0.6928, 0.6275], ["Si", 0.5524, 0.7688, 0.6791], ["O", 0.2111, 0.0628, 0.3836], ["O", 0.066, 0.0348, 0.7573], ["Sc", 0.9973, 0.0117, 0.3745], ["Si", 0.1029, 0.3561, 0.3636], ["O", 0.5181, 0.6452, 0.7153], ["O", 0.6949, 0.9059, 0.6914], ["O", 0.8601, 0.594, 0.2597], ["Si", 0.1501, 0.7248, 0.3414], ["O", 0.0897, 0.7079, 0.2112], ["O", 0.4488, 0.6171, 0.3199], ["O", 0.0804, 0.0635, 0.3051], ["O", 0.0047, 0.029, 0.4566], ["O", 0.1451, 0.852, 0.7683], ["O", 0.3536, 0.6465, 0.8791], ["H", 0.1442, 0.6693, 0.2208], ["H", 0.0488, 0.171, 0.2054], ["H", 0.366, 0.5794, 0.2249], ["H", 0.5286, 0.8541, 0.2714], ["H", 0.5229, 0.0768, 0.8649], ["H", 0.2979, 0.3279, 0.8753], ["H", 0.4298, 0.736, 0.882], ["H", 0.3682, 0.1902, 0.933]]}, "definitions": "The barrier for holes is the channel's valence edge less the insulator's, and that for electrons is the insulator's conduction edge less the channel's. By our own rule, the glass's valence edge passes over one filled level for every 20 anions, which in oxides usually puts it 0.2 to 0.7 eV under the highest, and with nitrogen can put it further. Its conduction edge passes over up to as many empty levels that are spread over fewer than ten atoms.", "run_times": ["r²SCAN and HSE06 on the channel in our DFT code, 2 runs (3 to 12 atoms): 24 to 45 s each on 16 vCPUs (AMD EPYC, Intel Xeon).", "melt, quench and vibrations of the glass with PET-MAD, 6 runs (115 atoms): 2,435 to 3,350 s each on 4 vCPUs (AMD EPYC).", "r²SCAN relaxation of the glass in our DFT code, 6 runs (115 atoms): 192 to 335 s each on 16 vCPUs (AMD EPYC, Intel Xeon).", "levels of the glass in our DFT code, once with HSE06 and twice with dielectric-dependent PBE0, 6 runs (115 atoms): 290 to 438 s each on 16 vCPUs (AMD EPYC, Intel Xeon).", "melt and quench of the film with PET-MAD, 16 runs (152 atoms): 2,594 to 3,321 s each on 4 vCPUs (AMD EPYC).", "relaxation of the sheet on the film with PET-MAD and D3, 16 runs (188 atoms): 354 to 867 s each on 4 vCPUs (AMD EPYC, Intel Xeon).", "r²SCAN+rVV10 relaxation of the stack in our DFT code, 16 runs (188 atoms): 85 to 270 s each on 16 vCPUs (AMD EPYC, Intel Xeon)."]}